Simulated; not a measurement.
{"formula": "SrGa2", "space_group": "P6/mmm", "property": "surface energy and work function", "of": {"face": "(1 0 -1 0)", "termination": "half a plane of Sr, with Ga at 1.25 Å beneath it as cut"}, "method": {"name": "r²SCAN on a slab", "program": "dft", "known_error": "In our r²SCAN tests, work functions were 0.2 eV too low on average and up to 0.7 (37 faces of 16 crystals), and five elements' mean surface energies within 21% of measurement; compounds' are untested."}, "notes": ["Those differ slightly, which adds to the error of any difference between the runs, and can by itself fail a check.", "The surface stress is rough: in our test on one face of a metal, it went from 0.8 to 1.9 N/m with the mesh and the thickness.", "The cut leaves half of one plane on each side, and a face that ends in a whole plane can have very different values.", "The cut breaks 29.1 Sr–Ga (3.45 Å) and 4.9 Ga–Ga (2.49 Å) bonds per nm², for the two new faces together.", "The slab is bare and stoichiometric. A learned potential (PET-OMat) chose its cut and starting positions, from which r²SCAN relaxed it. A reconstruction may have been missed, and no other thickness was tried."], "caution": "The crystal's structure or ground state is in some doubt; see the notes after the results.", "values": {"surface_energy_J_per_m2": 1.13, "work_function_eV": 2.63, "tensile_surface_stress_averaged_over_directions_N_per_m": -0.2, "outer_atoms_move_out_from_slab_middle_A": {"Sr": -0.09}}, "structure": {"cell": {"a": 4.313, "c": 4.78}, "sites": [["Sr", "1a", 0, 0, 0], ["Ga", "2d", "1/3", "2/3", 0.5]], "relaxed_in": "r²SCAN", "starting_structure": "a calculated one from the Materials Project", "slab": {"atoms": 24, "thickness_A": 14.9, "surface_cell": {"a": 4.31, "b": 9.56, "gamma": 90.0}}}, "ground_state": {"method": "r²SCAN", "program": "dft", "energy_above_hull_meV_per_atom": 0, "magnetic_order": "none"}, "notes_on_the_results": {"notes": ["The remaining notes are on the crystal's structure and ground state.", "Learned potentials relaxed some other structures of this formula and put them higher, and DFT didn't calculate them, so one may still be lower."]}, "run_times": {"this_property": ["The learned potential PET-OMat, first guess at the structure, which DFT may not use (3 atoms): 8 s on 4 vCPUs (Intel Xeon).", "The learned potential PET-OMat, screening and relaxations of candidate slabs, 3 runs (at most 112 atoms): from 24 s (1 face) to 1.7 min (12 faces) on 16 vCPUs, summing to 2.6 min.", "r²SCAN relaxation in a fixed cell, 2 runs (81 k-points, cell with vacuum): 22 s (9 atoms, 5 steps) and 87 s (15 atoms, 6 steps) on 4 vCPUs.", "r²SCAN relaxation in a fixed cell, 2 runs (cell with vacuum, 5 steps): 19 s (18 atoms, 45 k-points) and 37 s (24 atoms, 36 k-points) on 16 vCPUs (AMD EPYC).", "r²SCAN single point, 5 runs: from 5 s (3 atoms, 2,366 k-points) to 56 s (3 atoms, 3,887 k-points) on 4 vCPUs, summing to 3.0 min.", "r²SCAN single point, 2 runs: 10 s (6 atoms, 1,456 k-points) and 30 s (24 atoms, 78 k-points, cell with vacuum) on 16 vCPUs (AMD EPYC).", "r²SCAN single point (18 atoms, 104 k-points, cell with vacuum): 57 s on 16 vCPUs (AMD EPYC).", "Together these used 1.7 vCPU-hours.", "These runs were for 4 cuts of its faces together."]}}